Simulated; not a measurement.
{"formula": "MgB4", "space_group": "Pnma", "property": "surface energy and band edges", "of": {"face": "(1 0 0)", "termination": "MgB, with 2 B at 0.47 Å beneath it as cut"}, "method": {"name": "r²SCAN on a slab, with HSE06 for the band edges that are marked so", "program": "dft", "known_error": "In our tests on ten faces, ionisation energies were on average 0.4 eV off in HSE06 and 0.8 in r²SCAN, and up to 1.1 and 1.7 too low (MgO), and seven faces' affinities 0.3 and 0.4 eV off on average, and up to 0.9 and 1.2; the surface energy is untested."}, "notes": ["The band edges given are the crystal's own.", "Broken B–B bonds may be left dangling, and a face that rebonds can have a far lower energy and other band edges.", "The surface stress is rough: in our test on one face of a metal, it went from 0.8 to 1.9 N/m with the mesh and the thickness.", "The cut breaks 37.0 Mg–B (2.47 to 2.75 Å) and 24.7 B–B (1.80 to 1.81 Å) bonds per nm², for the two new faces together.", "The slab is bare and stoichiometric. A learned potential (PET-OMat) chose its cut and starting positions, from which r²SCAN relaxed it, with its middle held. A reconstruction may have been missed."], "caution": "Some of these results are doubtful; see the notes after them.", "structure": {"cell": {"a": 5.483, "b": 4.38, "c": 7.398}, "sites": [["Mg", "4c", 0.043, 0.25, 0.1386], ["B", "4c", 0.0521, 0.25, 0.6478], ["B", "4c", 0.2214, 0.25, 0.8477], ["B", "8d", 0.1328, 0.0581, 0.4372]], "relaxed_in": "r²SCAN", "starting_structure": "a measured one from the Crystallography Open Database", "slab": {"atoms": 60, "thickness_A": 16.5, "surface_cell": {"a": 4.38, "b": 7.4, "gamma": 90.0}}}, "values": {"surface_energy_J_per_m2": 1.83, "ionisation_energy_eV": 2.75, "electron_affinity_eV": 2.31, "ionisation_energy_hse06_eV": 2.75, "electron_affinity_hse06_eV": 2.08, "work_function_eV": 3.64, "gap_at_face_eV": 0.0, "tensile_surface_stress_averaged_over_directions_N_per_m": -2.1, "outer_atoms_move_out_from_slab_middle_A": {"B": -0.43, "Mg": -0.51}}, "ground_state": {"method": "r²SCAN", "program": "dft", "energy_above_hull_meV_per_atom": 0, "magnetic_order": "none"}, "notes_on_the_results": {"notes": ["Relaxing moves Mg atoms by up to 1.4 Å, so the values are of a face that has rearranged, and may no longer end as it was cut.", "The face has states of its own at the Fermi level. Moments or a larger reconstruction could open a gap and lower the energy.", "In the slab's middle the Fermi level lies 0.9 eV under the crystal's gap. In a thick crystal, charge would pass between the face and the inside and bend the bands, so the ionisation energy and the affinity may be too low by about as much.", "HSE06 was run on a mesh that is coarse for a slab with no gap, so its band edges are less sure.", "The remaining notes are on the crystal's structure and ground state.", "In r²SCAN, a gap as narrow as this crystal's is often half the real one, or less."]}, "run_times": {"this_property": ["The learned potential PET-OMat, first guess at the structure, which DFT may not use (20 atoms): 8 s on 4 vCPUs (Intel Xeon).", "The learned potential PET-OMat, screening and relaxations of candidate slabs, 4 runs (at most 128 atoms): from 91 s (1 face) to 8.1 min (13 faces) on 16 vCPUs, summing to 15 min.", "r²SCAN relaxation in a fixed cell, 11 runs (cell with vacuum): from 24 s (40 atoms, 63 k-points, 3 steps) to 3.9 min (100 atoms, 36 k-points, 4 steps) on 16 vCPUs, summing to 18 min.", "r²SCAN single point, 15 runs: from 4 s (40 atoms, 15 k-points, cell with vacuum) to 79 s (100 atoms, 78 k-points, cell with vacuum) on 16 vCPUs, summing to 6.8 min.", "r²SCAN single point (20 atoms, 224 k-points): 9 s on 4 vCPUs (AMD EPYC).", "HSE06 single point with band energies (20 atoms, 108 k-points, bands at 3 k-points): 46 s on 16 vCPUs (AMD EPYC).", "r²SCAN single point with band energies, 2 runs (20 atoms, bands at 1 k-point): 15 s (108 k-points) and 16 s (96 k-points) on 4 vCPUs (Intel Xeon).", "r²SCAN single point with band energies (100 atoms, 28 k-points, bands at 21 k-points, cell with vacuum): 85 s on 16 vCPUs (AMD EPYC).", "HSE06 single point, 4 runs (cell with vacuum): from 2.0 min (40 atoms, 15 k-points) to 9.2 min (60 atoms, 15 k-points) on 16 vCPUs (AMD EPYC), summing to 22 min.", "Together these used 17 vCPU-hours.", "These runs were for 4 cuts of its faces together."]}}